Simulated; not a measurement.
{"subject": "Segregation of Si in place of Cu to the coincidence interface of Al-terminated θ-CuAl2(001) with O-terminated α-quartz SiO2(0001)", "series": ["Guests in place of Cu at the coincidence interface of Al-terminated θ-CuAl2(001) with O-terminated α-quartz SiO2(0001), in which the guest changes", "Si in place of Cu at the interfaces of CuAl2 (θ phase), in which the other material or the faces that meet changes"], "method": "Plane-wave PAW r²SCAN, at a cutoff of 540 eV, with no spin–orbit coupling, zero-point energy or entropy. The periodic cell has 175 sites and one guest for every 1.08 nm² of the interface, 8.5 Å from its images. Its size is fixed, and its second interface, whose atoms are held, is 12.2 Å away across the CuAl2. The learned potential PET-MAD proposed forms at the interface from 35 starts. r²SCAN relaxed 7 of those forms, mostly the likeliest to be lowest. The perfect crystal, in a cell of 96 sites, was searched likewise. Throughout, the perfect crystal included, the guest replaces one Cu atom. It may prefer another sort of site, which isn't compared here. A guest beside a vacancy wasn't tried, and a large one may lie lower there. Nor was it tried on the sites of the SiO2 or inside that, where it may lie lower. Relaxations ran to 0.015 eV/Å, looser than the program's default, on 4 k-points with a Gaussian smearing of 0.25 eV. Each energy is a single point on 22 k-points, at a smearing of 0.15 eV, with a search for lower electronic states, extrapolated to no smearing. In those the program solves a few k-points and interpolates to the rest, which isn't its default, and the search's trials take a coarser mesh. The other cells' meshes are about as dense. The other methods are such single points on r²SCAN's lowest structures, scaled to their own volume of CuAl2: PBEsol (510 eV, lengths × 1.0011) and RPBE (510 eV, lengths × 1.0199). Neighbours are an element's atoms up to 1.25 times as far as its nearest. A Bader charge is left out where the program warned that the basins are ill-defined. A segregation energy is a form's energy less that of the guest's lowest form in the perfect crystal, so a negative one means that the interface binds it. Whether the guest would dissolve or precipitate isn't tested.", "known_errors": "In our tests on 6 cases at interfaces, twice the area moved the lowest segregation energy by 0.04 eV on average (8% of the mean size, and at most 0.11 eV), and the change in the work of separation by 0.07 eV on average (8% of the mean size, and at most 0.18 eV). Harder searches on other potentials found a form over 0.05 eV lower, in the bulk or at the interface, in none of 20 random cases, and on the faces in 4 of 20. None of those tests had a compound wire or SiO2. ", "lab_check": "Too few measurements could be compared to pass or fail our segregation energies at interfaces. Against the only one, a loosely measured enthalpy at Al's interface with Al₂O₃, r²SCAN bound the guest too weakly, by 57% of the measured size.", "clean_interface": {"method": "r²SCAN", "surface_cells_of_wire_and_partner": [3, 5], "angle_between_their_shortest_lattice_vectors_deg": 15.0, "wire_strain_percent": 0, "partner_principal_strains_percent": [3.5, -0.4], "wire_thickness_A": 12.2, "partner_thickness_A": 10.4, "wire_atoms_in_a_full_layer": 18, "wire_atoms_added_at_the_interface": 0, "wires_outer_layers": [{"atoms": 18, "spacing_from_the_partners_first_layer_A": 1.9}], "pairs_across_the_interface": {"Al-O": {"shortest_A": 1.76, "within_2.24_A": {"pairs_per_nm2": 16.7, "mean_A": 1.89}}, "Al-Si": {"shortest_A": 2.87}, "Cu-O": {"shortest_A": 3.07}, "Cu-Si": {"shortest_A": 4.09}}, "work_of_separation_J_m2": 5.77, "work_of_adhesion_against_a_perfect_face_J_m2": 5.77, "work_of_parting_one_layer_within_the_wire_J_m2": 2.42, "bonds_that_the_partners_bare_face_formed_A": {"O-O": [1.45, 1.6, 1.61, 1.61]}, "partner": "Every layer of it has distorted, by 0.38 to 1.07 Å.", "found_by": "learned potentials' searches over translations and the number of the wire's formula units, with the lowest forms relaxed in r²SCAN. The orientation and termination were chosen, and the interface was kept sharp."}, "in_the_perfect_crystal": [{"form": "in place of Cu", "r²SCAN": {"site_without_the_guest": {"neighbours": "2 Cu at a mean 2.40 Å and 8 Al at a mean 2.56 Å", "Voronoi_volume_A3": 12.1}, "guest_to_neighbours_A": {"Cu": [2.35, 2.36], "Al": [2.64, 2.64, 2.64, 2.64, 2.64, 2.64, 2.64, 2.64]}, "guest_Voronoi_volume_A3": 13.0, "largest_move_of_the_host_A": 0.09, "guest_Bader_charge_e": -2.14}}], "at_the_interface": [{"form": "in place of Cu, 2.3 Å from the plane", "such_places_per_nm2": 0.93, "r²SCAN": {"site_without_the_guest": {"neighbours": "1 Cu at a mean 2.37 Å, 7 Al at a mean 2.46 Å and 3 O at a mean 3.41 Å", "Voronoi_volume_A3": 12.9}, "guest_to_neighbours_A": {"Cu": [2.32], "Al": [2.48, 2.58, 2.6, 2.61, 2.64, 2.65, 2.68], "O": [3.16, 3.19, 3.78]}, "guest_Voronoi_volume_A3": 15.2, "largest_move_of_the_host_A": 0.4, "segregation_energy_eV": -0.22}}, {"form": "in place of Cu, 2.1 Å from the plane", "such_places_per_nm2": 0.93, "r²SCAN": {"site_without_the_guest": {"neighbours": "7 Al at a mean 2.58 Å, 1 Cu at a mean 2.49 Å and 4 O at a mean 3.64 Å", "Voronoi_volume_A3": 15.2}, "guest_off_that_site_A": 0.58, "guest_to_neighbours_A": {"Cu": [2.37], "Al": [2.53, 2.59, 2.64, 2.68, 2.7, 2.77, 2.84]}, "guest_Voronoi_volume_A3": 16.4, "largest_move_of_the_host_A": 0.38, "segregation_energy_eV": -0.18}}, {"form": "in place of Cu, 1.9 Å from the plane", "such_places_per_nm2": 0.93, "r²SCAN": {"site_without_the_guest": {"neighbours": "7 Al at a mean 2.59 Å and 1 Cu at a mean 2.58 Å", "Voronoi_volume_A3": 15.6}, "guest_to_neighbours_A": {"Cu": [2.49], "Al": [2.54, 2.59, 2.61, 2.64, 2.72, 2.78, 2.95]}, "guest_Voronoi_volume_A3": 17.2, "largest_move_of_the_host_A": 0.46, "segregation_energy_eV": -0.18}}, {"form": "in place of Cu, 1.9 Å from the plane (the roomiest site)", "such_places_per_nm2": 0.93, "r²SCAN": {"site_without_the_guest": {"neighbours": "8 Al at a mean 2.65 Å, 1 Cu at a mean 2.55 Å and 3 O at a mean 3.52 Å", "Voronoi_volume_A3": 15.7}, "guest_to_neighbours_A": {"Cu": [2.47], "Al": [2.52, 2.7, 2.73, 2.75, 2.81, 2.83, 2.92, 2.94], "O": [3.19, 3.5, 3.79, 3.95]}, "guest_Voronoi_volume_A3": 17.4, "largest_move_of_the_host_A": 0.18, "segregation_energy_eV": -0.07}}, {"form": "in place of Cu, 2.4 Å from the plane (the tightest site)", "such_places_per_nm2": 0.93, "r²SCAN": {"site_without_the_guest": {"neighbours": "1 Cu at a mean 2.30 Å, 8 Al at a mean 2.48 Å and 2 O at a mean 3.10 Å", "Voronoi_volume_A3": 11.6}, "guest_to_neighbours_A": {"Cu": [2.21], "Al": [2.4, 2.49, 2.53, 2.53, 2.56, 2.61, 2.63, 2.84]}, "guest_Voronoi_volume_A3": 12.7, "largest_move_of_the_host_A": 0.29, "segregation_energy_eV": 0.13}}, {"form": "in place of Cu, 2.2 Å from the plane", "such_places_per_nm2": 0.93, "r²SCAN": {"site_without_the_guest": {"neighbours": "8 Al at a mean 2.51 Å, 1 Cu at a mean 2.43 Å and 3 O at a mean 3.39 Å", "Voronoi_volume_A3": 12.6}, "guest_to_neighbours_A": {"Cu": [2.31], "Al": [2.48, 2.53, 2.54, 2.55, 2.57, 2.68, 2.8, 2.86], "O": [3.1, 3.18, 3.8]}, "guest_Voronoi_volume_A3": 13.9, "largest_move_of_the_host_A": 0.23, "segregation_energy_eV": 0.21}}], "lowest_form": {"segregation_energy_eV": {"r²SCAN": -0.22, "PBEsol": -0.23, "RPBE": -0.18}, "agreement": "The methods agree on the sign. In r²SCAN, PBEsol and RPBE the interface binds the guest. They span 0.05 eV, or 22% of the largest."}, "cohesion": {"method": "The cell is parted between its two materials by 13 Å of vacuum, with a dipole correction, and relaxed. The change in the work of separation is the guest's energy on the faces less that in its lowest form at the interface (Rice and Wang's measure), so a positive one strengthens it and a negative one embrittles it. This is ideal brittle parting, with no plasticity, and it matters only as far as the guest gathers there. r²SCAN relaxed 5 of the potential's forms on the faces. The two materials stay joined at the cell's second interface.", "lab_check": "This sort missed its lab check, of the sign of a guest's effect on adhesion. With the guest in the lowest form that counted on either face, r²SCAN (in some cases r²SCAN+rVV10) had the right sign in 12 of 13 cases where it lowers a measured adhesion, and in 6 of 11 where it raises one (3 of 11 before we found values on oxides' faces unsound, and stopped counting them). With the guest kept on the wire's face those were 9 of 13 and 9 of 11. Most of the measurements are loose, and a bare face can be far more reactive than a real one.", "doubts": ["The bare oxygen-rich face is far more reactive than a real one, and the lowest way of pairing its oxygens wasn't searched for.", "Some of these results are doubtful; see the notes after them."], "with_the_guest_on_the_face_of_the_wire": {"form": "in place of Cu, 0.9 Å beneath the outermost plane of the face of CuAl2, though open to the vacuum", "r²SCAN": {"site_without_the_guest": {"neighbours": "1 Cu at a mean 2.46 Å and 8 Al at a mean 2.55 Å", "Voronoi_volume_A3": 14.2}, "guest_to_neighbours_A": {"Cu": [2.42], "Al": [2.58, 2.59, 2.59, 2.59, 2.7, 2.72, 2.78, 2.8]}, "largest_move_of_the_host_A": 0.18, "change_in_work_function_eV": -0.04, "segregation_energy_eV": -0.11}, "change_in_work_of_separation_eV_per_guest": {"r²SCAN": 0.12, "PBEsol": 0.15, "RPBE": 0.11}, "at_this_coverage": {"r²SCAN": {"J_m2": 0.02, "percent_of_the_clean_work": 0.3}}, "agreement": "The methods agree on the sign. In r²SCAN, PBEsol and RPBE it raises the work of this parting, which may not be the easiest. They span 0.04 eV, or 27% of the largest."}, "with_the_guest_on_the_face_of_the_other_material": "No value is given. That parting may be the easier one.", "notes_on_the_results": {"doubts": ["In r²SCAN, PBEsol and RPBE, on the faces, the cell without the guest is magnetic, and the guest can change its moments.", "The clean CuAl2 parts more easily within itself, so this isn't where the joint would break, and its own atoms may also gain by staying on the other face.", "So its faces are metastable, and the value of a guest that disturbs them is unsure by up to about 2.6 eV."]}}, "structure": {"about": "The lowest form at the interface, relaxed in r²SCAN, in Å, from the guest outwards. The interface is normal to z.", "cell": [[6.001, 6.001, 0.0], [-12.001, 6.001, 0.0], [0.117, 0.661, 22.618]], "atoms": "Si 0.00 0.00 0.00; Cu 0.00 0.14 -2.31; Al -1.56 -1.18 1.52; Al 2.02 0.71 1.45; Al 1.05 -2.08 -1.16; Al -0.74 1.80 1.73; Al -2.16 -0.77 -1.29; Al -1.09 2.16 -1.09; Al 2.10 1.18 -1.18; O -1.74 0.42 2.60; O 0.78 1.49 2.71; Al 2.60 -1.71 1.88; O -0.90 -2.47 2.71; Cu -2.98 -2.74 0.15; Al -1.00 -3.78 -1.11; Al 3.84 -0.89 -1.03; Al -0.97 -1.90 -3.54; Al 2.03 -0.87 -3.56; Al -2.04 1.13 -3.56; Al -3.95 1.13 -1.18; Al 0.90 3.98 -1.32; Al 0.94 2.16 -3.59; Cu 3.05 -3.16 0.01; O 1.61 -3.01 2.79; Cu -3.02 3.20 0.35; O 3.22 1.62 2.84; Si 0.35 -2.66 3.77; Si 1.93 1.90 3.80; Al -4.41 -1.05 1.26; Si -3.09 0.64 3.53; Al -1.06 4.41 1.36; Cu -3.00 -2.84 -2.36; Cu -0.01 0.17 -4.76; O 0.61 -1.29 4.55; Cu 2.99 -2.94 -2.42; Al 1.53 -4.42 1.52; Cu -3.05 3.15 -2.26; O -4.32 0.43 2.48; Al 4.54 1.99 1.64; Al 0.90 -3.83 -3.53; Al 3.88 1.06 -3.45; O 4.24 -1.92 2.70; Al -4.92 1.82 1.22; Al -0.98 4.02 -3.49; Al -3.97 -0.79 -3.62; O 2.03 0.86 5.03; Al 1.98 -5.01 -1.19; O -3.17 2.13 4.11; Al -2.05 5.15 -1.13; Al 5.10 -2.25 1.01; O -3.09 -0.42 4.74; O 1.63 3.37 4.39; Si 1.14 -0.30 5.71; Cu 5.89 0.17 0.35; Cu -5.92 0.02 -0.19; O 0.19 -3.88 4.80; Al -2.08 -0.72 -5.79; Al 0.83 -1.92 -5.90; Cu 5.90 0.11 -2.19; Cu -3.08 -2.83 -4.79; O -0.15 0.41 6.36; Cu 2.92 -2.86 -4.92; Al 4.96 -1.91 -3.56; Cu -3.04 3.10 -4.72; Al 1.93 1.21 -6.07; Cu -6.01 0.12 -2.48; Al 5.16 -3.77 -1.40; Al -5.05 2.19 -3.57; Al -1.12 2.09 -6.19; O -1.42 2.74 5.91; Si -2.76 3.27 5.18; O 5.00 -0.17 4.49; Si 5.29 -1.66 3.92; O -2.46 4.65 4.41; Si -3.82 -1.61 5.55; Al -1.10 -3.93 -5.73; Al 3.86 -0.72 -5.87; O 2.01 -1.12 6.78; Si -0.92 1.66 7.01; Al 3.92 -4.97 -3.58; Al 7.00 -1.82 -0.98; Cu -0.04 0.04 -7.31; Al -4.11 1.20 -5.98; O -2.76 -2.45 6.42; O 3.46 -4.71 4.62; Cu 5.96 0.10 -4.65; O 5.00 -2.66 5.15; Al -7.52 1.16 1.02; Cu -5.99 0.15 -4.84; O 6.76 -1.87 3.35; Al 7.49 -1.37 1.80; O -7.43 0.01 2.49; Al -1.90 4.99 -5.74; Al 2.06 -5.07 -5.68; Si 5.69 0.79 5.59; O -2.20 0.98 7.71; Al -5.11 -1.85 -5.98; O -3.93 3.55 6.25; Si 4.28 -3.93 5.79; Cu -2.96 -2.52 -7.26; O 4.63 1.27 6.70; O -4.99 -1.01 6.48; Cu -2.64 0.57 -7.83; O 0.06 2.47 8.01; O 3.23 -3.46 6.92; Si 2.59 -2.24 7.79; O 8.09 0.21 2.67; Cu -3.10 3.18 -7.30; Al 5.03 -3.84 -5.79; Cu 1.36 -2.29 -8.25; Si 3.79 2.42 7.45; Al 0.91 2.61 -8.25; O 2.56 1.64 8.16; Al 7.97 -0.86 -3.46; O -1.25 -2.78 8.45; Al -0.65 -3.52 -8.25; Cu -0.91 4.25 -7.99; Cu 3.23 -3.88 -7.66; Al 1.72 0.10 -9.02; O 1.38 -2.85 8.66; O -6.63 1.04 6.36; Cu 5.95 0.13 -7.12; Si -8.59 0.04 3.63; O 6.88 -0.04 6.31; Al 6.97 -1.88 -5.96; Si -5.80 0.10 7.36; Si 1.29 2.16 9.03; Cu -4.71 -0.60 -8.20; Si -3.30 1.09 8.88; O -4.77 1.02 8.20; Al -1.05 1.26 -9.43; O 3.74 -1.57 8.72; Al -2.21 -1.31 -9.42; Si -0.01 -2.75 9.48; Al 4.34 -0.02 -8.87; Al 5.22 -2.60 -8.06; Cu 3.11 2.09 -9.25; Al -3.06 5.69 -7.83; O 0.71 1.10 10.07; Al -4.45 1.95 -8.99; O 6.20 -2.07 7.97; O -3.49 5.26 8.21; O -2.97 2.49 9.61; O -0.05 -1.37 10.30; Si 7.40 -1.31 7.19; O -3.16 -0.11 9.91; Cu 3.34 -2.21 -9.65; O 1.84 3.48 9.74; O -1.05 -0.29 -10.54; O 1.49 -0.90 -10.50; Al 1.73 -4.58 -9.61; Si 5.26 -1.75 9.26; O -6.87 -0.60 8.37; Si -2.26 5.68 9.15; O -1.46 2.44 -10.75; Si 0.36 -0.07 11.13; Al -6.83 0.66 -8.80; O -0.21 -3.95 10.52; O -3.02 -2.30 -10.67; Cu 7.13 -1.45 -8.71; O 3.62 -4.81 9.65; Al -0.94 4.37 -10.50; Si -3.93 -1.28 10.75; O 4.52 -0.53 -10.58; O 5.96 -0.45 9.89; O -4.11 2.39 -10.67; Si -2.75 3.26 11.01; O -2.31 4.82 10.57; O 2.83 -3.88 -10.90; O 5.24 -2.93 10.37; Si 4.15 -3.98 10.96; O -5.37 -0.82 11.24; Si 5.91 0.57 11.15; O 7.11 -0.03 -10.51; O -7.29 0.30 -10.60"}, "run_times": ["relaxations with the learned potential PET-MAD, which propose the guest's sites, 3 runs (96 to 175 atoms): 124 to 390 s each on 16 vCPUs (AMD EPYC, Intel Xeon).", "r²SCAN relaxation, 12 runs (96 to 175 atoms): 90 to 1,009 s each on 8 vCPUs (AMD EPYC, Intel Xeon).", "r²SCAN single point, with a search for lower electronic states, in the DFT code, 2 runs (96 atoms): 303 to 379 s each on 8 vCPUs (AMD EPYC).", "PBEsol stresses of the perfect crystal, for its lattice, in the DFT code (6 atoms): 51 s on 16 vCPUs (AMD EPYC).", "PBEsol single point, with a search for lower electronic states, in the DFT code, 2 runs (96 atoms): 140 to 221 s each on 8 vCPUs (AMD EPYC).", "RPBE stresses of the perfect crystal, for its lattice, in the DFT code (6 atoms): 49 s on 16 vCPUs (AMD EPYC).", "RPBE single point, with a search for lower electronic states, in the DFT code, 2 runs (96 atoms): 136 to 171 s each on 8 vCPUs (AMD EPYC).", "r²SCAN single point, with a search for lower electronic states, in the DFT code, 2 runs (175 atoms): 40 to 96 s each on one H100.", "r²SCAN single point, with a search for lower electronic states, in the DFT code, 6 runs (175 atoms): 567 to 1,345 s each on 16 vCPUs (AMD EPYC, AMD EPYC 9755, Intel Xeon, Intel Xeon 6975P-C).", "PBEsol single point, with a search for lower electronic states, in the DFT code (175 atoms): 498 s on 16 vCPUs (Intel Xeon).", "PBEsol single point, with a search for lower electronic states, in the DFT code, 2 runs (175 atoms): 20 to 58 s each on one H200.", "RPBE single point, with a search for lower electronic states, in the DFT code (175 atoms): 299 s on 16 vCPUs (AMD EPYC).", "RPBE single point, with a search for lower electronic states, in the DFT code (175 atoms): 30 s on one H100.", "r²SCAN relaxation (175 atoms): 36 s on one H200.", "r²SCAN relaxation, 6 runs (175 atoms): 732 to 1,700 s each on 16 vCPUs (AMD EPYC, Intel Xeon).", "r²SCAN single point, with a search for lower electronic states, in the DFT code, 3 runs (175 atoms): 1,239 to 3,688 s each on 32 vCPUs (AMD EPYC, Intel Xeon).", "PBEsol single point, with a search for lower electronic states, in the DFT code, 2 runs (175 atoms): 587 to 1,862 s each on 32 vCPUs (Intel Xeon).", "RPBE single point, with a search for lower electronic states, in the DFT code, 2 runs (175 atoms): 743 to 868 s each on 32 vCPUs (Intel Xeon).", "RPBE single point, with a search for lower electronic states, in the DFT code (175 atoms): 57 s on one H200."]}